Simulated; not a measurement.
{"formula": "RbMnCl2F", "space_group": "P4/mmm", "property": "Bader charges", "method": {"name": "r²SCAN+U (U = 1.7 eV on Mn), with Bader's analysis of the density", "program": "our DFT code", "known_error": "In our tests on over 100 crystals, our DFT code's and VASP's mean charges of an element differed by 0.01 e in the median, and by about 0.3 e at most, in perchlorates, where our DFT code's match a calculation with all the electrons."}, "notes": ["A Bader charge is not an oxidation state: in a salt it's usually smaller, and in an alloy it also counts how the atoms share the space.", "Our own script averages the atoms' charges, and gives any maximum of the density on a bond between two like atoms of a non-metal or metalloid to those atoms.", "The remaining notes are on the crystal's structure and ground state.", "In our tests on five chlorides and bromides, the gap in r²SCAN with a U was up to 1.5 eV too narrow. We have tested no fluoride, whose gap may be several eV too narrow.", "r²SCAN+U can choose the wrong magnetic order, or give one to a crystal that really has none."], "values": {"mean_charges_e": {"Rb": 0.87, "Mn": 1.55, "Cl": -0.79, "F": -0.83}, "mean_basin_volumes_Å3": {"Rb": 25.7, "Mn": 11.1, "Cl": 29.4, "F": 16.4}}, "structure": {"cell": {"a": 5.211, "c": 4.121}, "sites": [["Rb", "1a", 0, 0, 0], ["Mn", "1d", 0.5, 0.5, 0.5], ["Cl", "2e", 0, 0.5, 0.5], ["F", "1c", 0.5, 0.5, 0]], "relaxed_in": "r²SCAN+U (U = 1.7 eV on Mn)", "starting_structure": "a calculated one from the Alexandria database"}, "ground_state": {"method": "r²SCAN+U", "program": "our DFT code", "energy_above_hull_meV_per_atom": 14, "magnetic_order": "antiferromagnetic"}, "run_times": {"this_property": ["Our DFT code, r²SCAN+U single point with Bader charges (10 atoms, 192 k-points, spin-polarised): 37 s on 4 vCPUs (Intel Xeon)."]}}